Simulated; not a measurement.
{"material": "Pt(001) on Pb-ended PbTiO₃(100) (tetragonal perovskite structure)", "family": "metal films on oxides and halides", "design": {"metal": "Pt(001)", "substrate": "PbTiO3(100):Pb"}, "interface": "Pt(001) on Pb-ended PbTiO₃(100) (tetragonal perovskite structure)", "metal_structure": "fcc", "model": "A clean film on a clean face, at 0 K. It is strained to a common cell with at least six of its atoms to a layer, and never to a smaller one or a multiple of that, even where the two lattices match, so it usually meets the face at many different sites. The work of adhesion is the work to part them, or twice the metal's surface energy if that is less. The contact angle follows from it by the Young–Dupré equation.", "method": "r²SCAN+rVV10 with PAW at 450 eV, in the DFT code. The learned potential PET-MAD searched for the face's reconstruction and the film's placing, and DFT relaxed the lowest that it found, with the ceramic's lower half held and the film's outer layers rigid. There is no dipole correction. Each material's crystal and surface energy, and an insulator's band edges, were calculated once beforehand, and aren't among this design's timed runs.", "check_against_measurements": {"summary": "The work of adhesion was compared with published wetting, mostly read at second hand (Harding 1970, Ogino 1973, Li 1992, Gladkikh 2015, and others). Nearly all is of liquid drops, whose works were divided by 0.78, the median ratio of the liquids' measured tensions to the calculated surface energies. On 46 pairs, changes were 0.73 J/m² off, against 0.84 for predicting none, but changes of substrate alone were no better than predicting none, and Fe, Co and Ni on silica came out about 1 J/m² too low. So the least change is supported only for a change of metal. A single contact angle, fitted to all pairs, does better, at 0.60. Pairs that reacted in the laboratory were left out, though some are allowed here, such as Ti on MgO. The angle was not scored, and the height and the barrier are unchecked. Three pairs that were found later, on Y₂O₃ and BaTiO₃, were missed by 0.4 to 0.6 J/m², and leave those figures nearly as they are. Only 16 of the listed crystals were compared, so the rest are unchecked, as are films of Sb, Bi and compounds.", "properties": {"work of adhesion": {"bar": "missed, with an error in a change of 0.73 J/m² where at most 0.45 was allowed, and 73% of signs right where 80% were needed", "least_change_taken_as_resolved": "0.8 J/m²"}}, "failed": {"a work of adhesion's change between two substrates": "an error in a change of 0.68 J/m², against a bar of 0.45 and 0.60 for predicting no change"}}, "known_limit": "The work to part is the strained film's, while the metal's surface energy is the unstrained one. The contact angle, the cap on the work of adhesion and any interface energy therefore mix the two, and may be biased where the strain changes the film's area by over 5%, as it does in this cell. The size of that bias wasn't calculated.", "warnings": ["This face's ending names its highest atoms, or an ionic crystal's highest cation, which needn't make up its whole outer plane.", "There is no Hubbard U, and no spin unless the metal is a magnet, so electrons that pass to the oxide's cations are poorly described.", "There is no spin–orbit coupling, which weakens the bonds of metallic bismuth, and lowers the conduction edge of a compound of lead or bismuth."], "caution": "Some of these results are doubtful; see the notes after them.", "work_of_adhesion_J_per_m2": 1.38, "work_to_part_J_per_m2": 1.38, "work_to_part_before_sides_relax_J_per_m2": 1.89, "work_to_part_by_PET_MAD_J_per_m2": 0.97, "given_back_as_sides_relax_J_per_m2": {"film": 0.25, "ceramic": 0.26}, "contact_angle_degrees": 117, "metal_surface_energy_J_per_m2": 2.5, "ceramic_surface_energy_mean_of_both_faces_J_per_m2": 1.07, "first_layer_above_highest_ceramic_atom_angstrom": 2.21, "first_layer_to_nearest_ceramic_atom": {"Pt–Ti": {"least_angstrom": 3.98, "mean_angstrom": 4.52, "film_atoms": 9, "film_atoms_near_the_least": 4, "near_means_within_angstrom": 0.35}, "Pt–O": {"least_angstrom": 2.13, "mean_angstrom": 2.85, "film_atoms": 9, "film_atoms_near_the_least": 4, "near_means_within_angstrom": 0.35}, "Pt–Pb": {"least_angstrom": 2.81, "mean_angstrom": 2.96, "film_atoms": 9, "film_atoms_near_the_least": 9, "near_means_within_angstrom": 0.35}}, "in_the_top_angstrom_of_a_cell_of_the_bare_face": "1 Pb and 1 O", "area_angstrom2": 65.3, "film_principal_strains": [0.0123, -0.0695], "angle_as_laid_between_film_shortest_in_plane_bond_and_face_shortest_repeat_degrees": 0.0, "k_mesh": [3, 3, 1], "electron_barrier_with_HSE06_edges_eV": 1.65, "ceramic_HSE06_gap_on_its_mesh_eV": 2.93, "barrier_range_over_the_middle_atoms_eV": 0.15, "barrier_definition": "The bulk's HSE06 conduction edge, lined up on the electrostatic potential at the slab's middle atoms, less the slab's r²SCAN+rVV10 Fermi level. The range is the span of those atoms' line-ups. That span is between single sites of a thin, relaxed slab, and isn't the mean's error. In 173 test designs the innermost atoms alone moved the mean by at most about 0.25 eV.", "bulk_HSE06_and_r2SCAN_edges_seconds_on_16_CPUs": 9, "crystals": ["PbTiO₃ is indexed in P4mm, with a = 3.874 Å, c = 4.215 Å, as DFT relaxed it. It started from the Crystallography Open Database's entry 2107521, which PET-MAD relaxed first."], "structure_relaxed_by_PET_MAD": {"cell_angstrom": [[7.749, 0.0, 0.0], [0.0, 8.43, 0.0], [0.0, 0.0, 29.423]], "elements": ["Ti", "Ti", "Ti", "Ti", "O", "O", "O", "O", "O", "O", "O", "O", "Pb", "Pb", "Pb", "Pb", "O", "O", "O", "O", "Ti", "Ti", "Ti", "Ti", "O", "O", "O", "O", "O", "O", "O", "O", "Pb", "Pb", "Pb", "Pb", "O", "O", "O", "O", "Ti", "Ti", "Ti", "Ti", "O", "O", "O", "O", "O", "O", "O", "O", "Pb", "Pb", "Pb", "Pb", "O", "O", "O", "O", "Pt", "Pt", "Pt", "Pt", "Pt", "Pt", "Pt", "Pt", "Pt", "Pt", "Pt", "Pt", "Pt", "Pt", "Pt", "Pt", "Pt", "Pt", "Pt", "Pt", "Pt", "Pt", "Pt", "Pt", "Pt", "Pt", "Pt", "Pt", "Pt", "Pt", "Pt", "Pt", "Pt", "Pt", "Pt", "Pt"], "positions_angstrom": [[1.937, 1.942, 5.698], [1.937, 6.157, 5.698], [5.811, 1.942, 5.698], [5.811, 6.157, 5.698], [1.937, 3.693, 5.649], [1.937, 7.908, 5.649], [5.811, 3.693, 5.649], [5.811, 7.908, 5.649], [7.748, 1.622, 5.5], [7.748, 5.837, 5.5], [3.874, 1.622, 5.5], [3.874, 5.837, 5.5], [0.0, 8.373, 7.38], [0.0, 4.158, 7.38], [3.874, 8.373, 7.38], [3.874, 4.158, 7.38], [1.937, 1.634, 7.504], [1.937, 5.849, 7.504], [5.811, 1.634, 7.504], [5.811, 5.849, 7.504], [1.937, 1.966, 9.474], [1.937, 6.181, 9.474], [5.812, 1.966, 9.474], [5.812, 6.181, 9.474], [1.937, 3.73, 9.474], [1.937, 7.945, 9.474], [5.812, 3.73, 9.474], [5.812, 7.945, 9.474], [0.0, 1.606, 9.474], [0.0, 5.821, 9.474], [3.874, 1.606, 9.474], [3.874, 5.821, 9.474], [0.006, 0.023, 11.378], [0.004, 4.268, 11.393], [3.874, 0.02, 11.398], [3.877, 4.261, 11.398], [1.932, 1.577, 11.382], [1.934, 5.857, 11.391], [5.815, 1.581, 11.382], [5.813, 5.858, 11.392], [1.97, 1.976, 13.376], [1.948, 6.175, 13.408], [5.79, 1.975, 13.37], [5.812, 6.179, 13.405], [1.947, 3.746, 13.267], [1.914, 7.962, 13.447], [5.806, 3.746, 13.271], [5.834, 7.965, 13.45], [0.001, 1.601, 13.347], [0.001, 5.857, 13.33], [3.877, 1.627, 13.318], [3.876, 5.852, 13.321], [7.768, -0.056, 15.123], [7.756, 4.045, 15.179], [3.909, 0.008, 15.472], [3.885, 4.161, 15.257], [1.937, 1.803, 15.296], [1.952, 5.753, 15.284], [5.796, 1.797, 15.297], [5.793, 5.759, 15.285], [9.16, 8.105, 17.571], [9.322, 5.416, 17.337], [9.325, 10.809, 17.286], [6.347, 8.11, 17.564], [6.2, 5.421, 17.334], [6.19, 10.814, 17.28], [11.633, 6.732, 18.12], [11.631, 3.907, 18.13], [11.628, 9.53, 18.139], [10.22, 8.119, 20.011], [10.117, 5.285, 19.919], [10.09, 2.529, 19.908], [7.752, 9.485, 19.523], [7.753, 6.682, 19.516], [7.75, 3.862, 18.979], [5.292, 8.119, 20.009], [5.389, 5.284, 19.922], [5.412, 2.528, 19.912], [9.047, 6.715, 21.96], [9.047, 3.905, 21.96], [9.047, 9.525, 21.96], [6.464, 6.715, 21.96], [6.464, 3.905, 21.96], [6.464, 9.525, 21.96], [11.63, 6.715, 21.96], [11.63, 3.905, 21.96], [11.63, 9.525, 21.96], [10.338, 8.12, 23.923], [10.338, 5.31, 23.923], [10.338, 2.5, 23.923], [7.755, 8.12, 23.923], [7.755, 5.31, 23.923], [7.755, 2.5, 23.923], [5.172, 8.12, 23.923], [5.172, 5.31, 23.923], [5.172, 2.5, 23.923]]}, "structure_relaxed_by_DFT": {"cell_angstrom": [[7.749, 0.0, 0.0], [0.0, 8.43, 0.0], [0.0, 0.0, 29.423]], "elements": ["Ti", "Ti", "Ti", "Ti", "O", "O", "O", "O", "O", "O", "O", "O", "Pb", "Pb", "Pb", "Pb", "O", "O", "O", "O", "Ti", "Ti", "Ti", "Ti", "O", "O", "O", "O", "O", "O", "O", "O", "Pb", "Pb", "Pb", "Pb", "O", "O", "O", "O", "Ti", "Ti", "Ti", "Ti", "O", "O", "O", "O", "O", "O", "O", "O", "Pb", "Pb", "Pb", "Pb", "O", "O", "O", "O", "Pt", "Pt", "Pt", "Pt", "Pt", "Pt", "Pt", "Pt", "Pt", "Pt", "Pt", "Pt", "Pt", "Pt", "Pt", "Pt", "Pt", "Pt", "Pt", "Pt", "Pt", "Pt", "Pt", "Pt", "Pt", "Pt", "Pt", "Pt", "Pt", "Pt", "Pt", "Pt", "Pt", "Pt", "Pt", "Pt"], "positions_angstrom": [[1.937, 1.942, 5.698], [1.937, 6.157, 5.698], [5.811, 1.942, 5.698], [5.811, 6.157, 5.698], [1.937, 3.693, 5.649], [1.937, 7.908, 5.649], [5.811, 3.693, 5.649], [5.811, 7.908, 5.649], [7.748, 1.622, 5.5], [7.748, 5.837, 5.5], [3.874, 1.622, 5.5], [3.874, 5.837, 5.5], [0.0, 8.373, 7.38], [0.0, 4.158, 7.38], [3.874, 8.373, 7.38], [3.874, 4.158, 7.38], [1.937, 1.634, 7.504], [1.937, 5.849, 7.504], [5.811, 1.634, 7.504], [5.811, 5.849, 7.504], [1.937, 1.966, 9.474], [1.937, 6.181, 9.474], [5.812, 1.966, 9.474], [5.812, 6.181, 9.474], [1.937, 3.73, 9.474], [1.937, 7.945, 9.474], [5.812, 3.73, 9.474], [5.812, 7.945, 9.474], [0.0, 1.606, 9.474], [0.0, 5.821, 9.474], [3.874, 1.606, 9.474], [3.874, 5.821, 9.474], [0.001, -0.007, 11.335], [0.0, 4.253, 11.354], [3.875, -0.0, 11.354], [3.875, 4.258, 11.361], [1.929, 1.565, 11.381], [1.93, 5.873, 11.393], [5.821, 1.565, 11.382], [5.82, 5.873, 11.393], [1.969, 1.98, 13.33], [1.94, 6.139, 13.389], [5.783, 1.98, 13.329], [5.812, 6.139, 13.389], [1.951, 3.749, 13.215], [1.861, 7.942, 13.488], [5.8, 3.749, 13.215], [5.89, 7.942, 13.489], [0.001, 1.605, 13.346], [0.001, 5.828, 13.329], [3.876, 1.598, 13.287], [3.876, 5.874, 13.299], [7.751, -0.008, 15.048], [7.751, 4.033, 15.136], [3.877, 0.054, 15.367], [3.877, 4.127, 15.205], [1.956, 1.832, 15.247], [1.954, 5.661, 15.246], [5.794, 1.832, 15.247], [5.798, 5.66, 15.246], [9.139, 8.077, 17.465], [9.297, 5.384, 17.315], [9.3, 10.799, 17.268], [6.365, 8.077, 17.465], [6.206, 5.383, 17.315], [6.205, 10.798, 17.267], [11.626, 6.731, 17.99], [11.627, 3.893, 18.043], [11.627, 9.497, 18.027], [10.207, 8.104, 19.898], [10.148, 5.288, 19.852], [10.139, 2.5, 19.844], [7.752, 9.505, 19.415], [7.752, 6.66, 19.419], [7.751, 3.856, 19.096], [5.298, 8.104, 19.897], [5.356, 5.288, 19.852], [5.364, 2.5, 19.846], [9.044, 6.7, 21.838], [9.044, 3.89, 21.838], [9.044, 9.51, 21.838], [6.461, 6.7, 21.838], [6.461, 3.89, 21.838], [6.461, 9.51, 21.838], [11.627, 6.7, 21.838], [11.627, 3.89, 21.838], [11.627, 9.51, 21.838], [10.336, 8.105, 23.801], [10.336, 5.295, 23.801], [10.336, 2.485, 23.801], [7.752, 8.105, 23.801], [7.752, 5.295, 23.801], [7.752, 2.485, 23.801], [5.17, 8.105, 23.801], [5.17, 5.295, 23.801], [5.17, 2.485, 23.801]]}, "notes_on_the_results": {"warnings": ["The first layer's atoms have moved sideways against one another by 0.7 Å in rms, so that layer has turned or rearranged under the rest of the film, and the results are for that structure. In PET-MAD this placing takes 0.97 J/m² to part, against a median of 0.84 for all 16.", "Relaxed from where they part, the two sides would give 1.44 J/m². The work to part is less, since a side lies lower when it's relaxed as it was first made."]}, "run_times": ["search of a film's placings with PET-MAD (96 atoms): 115 s on 16 vCPUs (AMD EPYC).", "r²SCAN+rVV10 relaxation of a slab, 5 runs (36 to 96 atoms): 31 to 280 s each on 16 vCPUs (AMD EPYC, Intel Xeon).", "r²SCAN+rVV10 levels of a slab (96 atoms): 72 s on 16 vCPUs (AMD EPYC)."]}